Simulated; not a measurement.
{"material": "amorphous Ta₀.₈Al₀.₂O₂.₃ on SiGe₃", "family": "amorphous insulators on silicon, germanium and other cubic channels", "design": {"channel": "SiGe3", "host": "Ta", "guest": "Al", "share": 0.2, "nitrogen": 0}, "what": "one periodic stack of amorphous Ta₀.₈Al₀.₂O₂.₃ and SiGe₃(001), with two interfaces", "formula": "Al7Ta29Ge64O99Si24", "method": "A stack is periodic, with two abrupt interfaces on SiGe₃(001), and has no native oxide, interlayer, hydrogen or fixed charge. The insulator has just enough extra anions to take the electrons of the faces' cut bonds. The channel is an unstrained, ordered cell of eight atoms, and not a random alloy. The insulator was melted and quenched between the faces by the learned potential PET-MAD, with every mass set to 25 u, under restraints that keep the channel whole, its back bonds free of anions, the anions apart and the film unpolarised. Then r²SCAN relaxed it for up to about eight steps at one k-point, with the channel's inner planes held, and lined up the two sides by the potentials at their atoms. The insulator's edges are medians over 6 cells of the glass alone, which PET-MAD quenched and r²SCAN relaxed. They are from PBE0 with 1/ε∞ of exact exchange, in one snapshot of PET-MAD's zero-point and 300 K vibrations. The channel's edges are HSE06's at r²SCAN's lattice, with the valence edge raised as spin–orbit coupling raises r²SCAN's. The code is our DFT code, but for the channel's lattice and spin–orbit shift and the glass's ε∞, which are VASP's.", "check_against_measurements": {"summary": "This method failed its check, against internal photoemission from one group on 12 channels and photoemission from seven groups on silicon. Between channels, a change in the insulator's conduction edge over the channel's valence edge was 0.68 eV off (root mean square), where 0.5 was allowed and predicting no change gives 0.70. A change of insulator was 0.69 eV off for electrons, against 0.64, and 0.87 for holes, against 0.92. Without silica, both were about twice as far off as predicting no change. Against internal photoemission, the conduction edges of insulators other than silica lay 0.5 eV too low on silicon, on average, and 0.5 eV too high on germanium. Barriers for holes were 0.7 eV too high on average, and Al₂O₃'s and HfO₂'s on silicon 0.9 to 2.3 eV too high. Nine of the alloy channels weren't compared, SiGe among them. The channel's gap, which the barrier for electrons subtracts, is unchecked, as are the density, the permittivity and the bonds.", "properties": {}}, "caveats": ["The potential feels no long-range field, and it sets where the ions near the interface end up, and so the interface's dipole. Melting eight pairs again in r²SCAN moved their mean barriers by up to 0.7 eV, and the standard errors leave that out.", "A stack has a gap if r²SCAN gives it over 0.3 eV at its one k-point. The others are averaged in, and the mean is unsound if they are the majority.", "By our own rule, a cell is partly crystallised if its cations' strongest Bragg peak is over half a perfect crystal's. Glassy ones have 0.15 to 0.4 of it, and some lie between.", "The hybrid's gaps of these glasses can miss those of real films by about 2 eV either way. Silica's is 9.9 eV against a measured 8.9 (Afanas'ev and Stesmans, 2000)."], "this_stack": {"electron_barrier_ev": 1.436, "hole_barrier_ev": 3.409, "r2scan_gap_at_one_k_point_ev": 0.973}, "mean_of_all_stacks": {"electron_barrier_ev": 1.413, "hole_barrier_ev": 3.435, "percent_with_a_gap": 100.0}, "partly_crystallised": false, "strongest_bragg_peak_of_the_cations": 0.23, "mean_atom_of_the_channel_faces": {"bonds_to_insulator_anions": 2.125, "bonds_to_insulator_cations": 0.062, "bonds_along_the_face": 0.0, "share_with_under_four_bonds": 0.0}, "largest_force_left_ev_angstrom": 0.246, "quench_ps": 13.8, "structure_from_learned_potential": {"lattice_angstrom": [[11.229, 0.0, 0.0], [0.0, 11.229, 0.0], [0.0, 0.0, 31.925]], "sites_fractional": [["Ge", 0.0275, 0.0306, 0.4379], ["Ge", 0.2321, 0.2457, 0.4387], ["Ge", 0.9823, 0.4785, 0.4294], ["Ge", 0.2837, 0.7908, 0.4445], ["Ge", 0.4993, 0.9987, 0.4329], ["Ge", 0.7024, 0.2183, 0.4518], ["Ge", 0.5236, 0.5323, 0.4354], ["Ge", 0.7395, 0.7326, 0.4342], ["Ge", 0.3694, 0.1292, 0.3945], ["Ge", 0.3712, 0.6363, 0.3961], ["Ge", 0.8622, 0.129, 0.4011], ["Ge", 0.8681, 0.6186, 0.3894], ["Si", 0.126, 0.3717, 0.3903], ["Si", 0.1356, 0.8835, 0.397], ["Si", 0.6267, 0.3726, 0.3991], ["Si", 0.6314, 0.8771, 0.3927], ["Si", 0.2502, 0.0014, 0.3514], ["Si", 0.2507, 0.5032, 0.3526], ["Si", 0.7528, 0.0025, 0.3527], ["Si", 0.7436, 0.4904, 0.3511], ["Ge", 0.9941, 0.2462, 0.3523], ["Ge", 0.0055, 0.7542, 0.3538], ["Ge", 0.5014, 0.2544, 0.3533], ["Ge", 0.502, 0.7535, 0.3514], ["Ge", 0.1264, 0.1236, 0.3078], ["Ge", 0.3736, 0.3764, 0.3078], ["Ge", 0.1264, 0.6236, 0.3078], ["Ge", 0.3736, 0.8764, 0.3078], ["Ge", 0.6264, 0.1236, 0.3078], ["Ge", 0.8736, 0.3764, 0.3078], ["Ge", 0.6264, 0.6236, 0.3078], ["Ge", 0.8736, 0.8764, 0.3078], ["Ge", 0.0014, 0.9986, 0.2628], ["Ge", 0.2486, 0.2514, 0.2628], ["Ge", 0.0014, 0.4986, 0.2628], ["Ge", 0.2486, 0.7514, 0.2628], ["Ge", 0.5014, 0.9986, 0.2628], ["Ge", 0.7486, 0.2514, 0.2628], ["Ge", 0.5014, 0.4986, 0.2628], ["Ge", 0.7486, 0.7514, 0.2628], ["Ge", 0.3736, 0.1236, 0.2189], ["Ge", 0.3736, 0.6236, 0.2189], ["Ge", 0.8736, 0.1236, 0.2189], ["Ge", 0.8736, 0.6236, 0.2189], ["Si", 0.1264, 0.3764, 0.2188], ["Si", 0.1264, 0.8764, 0.2188], ["Si", 0.6264, 0.3764, 0.2188], ["Si", 0.6264, 0.8764, 0.2188], ["Si", 0.2486, 0.9986, 0.1759], ["Si", 0.2486, 0.4986, 0.1759], ["Si", 0.7486, 0.9986, 0.1759], ["Si", 0.7486, 0.4986, 0.1759], ["Ge", 0.0014, 0.2514, 0.1759], ["Ge", 0.0014, 0.7514, 0.1759], ["Ge", 0.5014, 0.2514, 0.1759], ["Ge", 0.5014, 0.7514, 0.1759], ["Ge", 0.1264, 0.1236, 0.1319], ["Ge", 0.3736, 0.3764, 0.1319], ["Ge", 0.1264, 0.6236, 0.1319], ["Ge", 0.3736, 0.8764, 0.1319], ["Ge", 0.6264, 0.1236, 0.1319], ["Ge", 0.8736, 0.3764, 0.1319], ["Ge", 0.6264, 0.6236, 0.1319], ["Ge", 0.8736, 0.8764, 0.1319], ["Ge", 0.0014, 0.0042, 0.0851], ["Ge", 0.2649, 0.2432, 0.0843], ["Ge", 0.0073, 0.491, 0.0868], ["Ge", 0.2457, 0.7637, 0.0856], ["Ge", 0.5025, 0.0009, 0.0861], ["Ge", 0.7494, 0.2563, 0.0856], ["Ge", 0.4968, 0.5012, 0.0868], ["Ge", 0.7562, 0.7476, 0.0878], ["Ge", 0.3711, 0.0988, 0.0354], ["Ge", 0.3788, 0.6411, 0.0447], ["Ge", 0.8847, 0.1393, 0.0408], ["Ge", 0.87, 0.6087, 0.0448], ["Si", 0.1556, 0.3901, 0.0437], ["Si", 0.1317, 0.8972, 0.0376], ["Si", 0.6224, 0.3804, 0.0427], ["Si", 0.647, 0.8876, 0.0467], ["Si", 0.1834, 0.0187, 0.9733], ["Si", 0.2429, 0.5467, 0.9995], ["Si", 0.7518, 0.0191, 0.0006], ["Si", 0.7104, 0.5311, 0.0009], ["Ge", 0.0405, 0.2607, 0.0006], ["Ge", 0.0146, 0.7313, 0.0095], ["Ge", 0.5152, 0.2379, 0.9966], ["Ge", 0.5268, 0.7584, 0.006], ["Ta", 0.3706, 0.9338, 0.621], ["Ta", 0.4892, 0.6106, 0.8525], ["Al", 0.6564, 0.4343, 0.7912], ["O", 0.3188, 0.5639, 0.8622], ["O", 0.7345, 0.2656, 0.5051], ["O", 0.6806, 0.2658, 0.7735], ["O", 0.7043, 0.8436, 0.7885], ["O", 0.6475, 0.7674, 0.7128], ["O", 0.1319, 0.0653, 0.7292], ["O", 0.2596, 0.357, 0.8087], ["O", 0.7385, 0.4701, 0.9565], ["O", 0.7557, 0.5325, 0.5212], ["O", 0.0511, 0.3129, 0.8799], ["Ta", 0.3973, 0.3965, 0.9291], ["Ta", 0.2465, 0.19, 0.6064], ["Al", 0.0697, 0.7683, 0.7745], ["Ta", 0.6956, 0.3811, 0.9069], ["O", 0.5037, 0.2931, 0.5341], ["O", 0.6241, 0.6418, 0.4543], ["O", 0.6276, 0.5603, 0.8271], ["O", 0.5258, 0.4805, 0.8972], ["O", 0.4308, 0.692, 0.8017], ["Ta", 0.5747, 0.6205, 0.7065], ["O", 0.4925, 0.4092, 0.7859], ["Ta", 0.6477, 0.159, 0.8288], ["O", 0.3177, 0.9182, 0.7958], ["O", 0.8814, 0.1447, 0.7362], ["O", 0.7551, 0.8879, 0.5418], ["Ta", 0.0832, 0.4101, 0.6735], ["O", 0.2705, 0.7725, 0.8964], ["O", 0.0094, 0.728, 0.5362], ["O", 0.9802, 0.9718, 0.4862], ["O", 0.4531, 0.4831, 0.4808], ["O", 0.0486, 0.7775, 0.8831], ["Ta", 0.994, 0.442, 0.9085], ["Ta", 0.9579, 0.0165, 0.6228], ["O", 0.5947, 0.1013, 0.462], ["O", 0.1249, 0.1421, 0.4576], ["O", 0.0009, 0.4848, 0.5334], ["O", 0.2866, 0.3181, 0.4831], ["O", 0.7868, 0.2502, 0.9214], ["Ta", 0.713, 0.1974, 0.7204], ["O", 0.7625, 0.3086, 0.6818], ["O", 0.4185, 0.3826, 0.695], ["O", 0.1344, 0.6389, 0.9913], ["O", 0.6611, 0.0849, 0.8806], ["Ta", 0.0329, 0.1802, 0.7511], ["O", 0.9808, 0.8915, 0.7897], ["O", 0.5317, 0.9626, 0.629], ["O", 0.6484, 0.5131, 0.7397], ["O", 0.4304, 0.9738, 0.8681], ["Al", 0.4812, 0.266, 0.6628], ["O", 0.1104, 0.5585, 0.9143], ["O", 0.9506, 0.4098, 0.6396], ["O", 0.4055, 0.6415, 0.7185], ["O", 0.1857, 0.7172, 0.8087], ["O", 0.894, 0.3898, 0.4632], ["O", 0.0731, 0.9682, 0.943], ["O", 0.4884, 0.8363, 0.9597], ["O", 0.2195, 0.7354, 0.4907], ["O", 0.0487, 0.3276, 0.7246], ["O", 0.247, 0.1116, 0.8464], ["Ta", 0.8399, 0.899, 0.8199], ["O", 0.0596, 0.2076, 0.8075], ["O", 0.5529, 0.0319, 0.789], ["O", 0.3987, 0.8961, 0.4597], ["O", 0.1745, 0.8095, 0.7348], ["O", 0.5959, 0.5877, 0.6501], ["O", 0.2857, 0.3008, 0.5668], ["Ta", 0.3675, 0.3458, 0.7577], ["Ta", 0.6697, 0.9135, 0.593], ["O", 0.3145, 0.5262, 0.9546], ["O", 0.7864, 0.3325, 0.5785], ["O", 0.8656, 0.9419, 0.8772], ["Ta", 0.1862, 0.2642, 0.847], ["O", 0.9296, 0.7592, 0.9615], ["O", 0.2584, 0.4579, 0.7379], ["O", 0.377, 0.321, 0.9809], ["O", 0.836, 0.7816, 0.4736], ["O", 0.6227, 0.6403, 0.9888], ["O", 0.369, 0.5668, 0.6401], ["Al", 0.8354, 0.3061, 0.6326], ["O", 0.7001, 0.0195, 0.7159], ["O", 0.2454, 0.5256, 0.5358], ["O", 0.189, 0.3144, 0.6468], ["O", 0.2921, 0.3184, 0.8944], ["O", 0.3754, 0.7792, 0.5999], ["O", 0.6066, 0.7587, 0.5925], ["O", 0.4832, 0.1928, 0.8375], ["Ta", 0.3716, 0.4091, 0.5254], ["O", 0.7985, 0.9252, 0.6272], ["O", 0.0413, 0.5416, 0.8432], ["Ta", 0.1151, 0.6092, 0.5143], ["O", 0.677, 0.3227, 0.8493], ["O", 0.1603, 0.5526, 0.6746], ["Ta", 0.8979, 0.5843, 0.8158], ["Al", 0.7316, 0.1049, 0.9277], ["O", 0.371, 0.1674, 0.6445], ["Ta", 0.3361, 0.7786, 0.7652], ["O", 0.7822, 0.0574, 0.8101], ["Al", 0.3167, 0.5243, 0.6902], ["Ta", 0.6134, 0.9119, 0.7462], ["O", 0.8379, 0.7285, 0.8382], ["Ta", 0.8501, 0.4122, 0.5227], ["O", 0.0259, 0.9323, 0.6671], ["Ta", 0.962, 0.8696, 0.9193], ["O", 0.3493, 0.1752, 0.7672], ["O", 0.2771, 0.9318, 0.6683], ["O", 0.5743, 0.2842, 0.6178], ["O", 0.0816, 0.5702, 0.4588], ["O", 0.3045, 0.0365, 0.5815], ["Ta", 0.1762, 0.6535, 0.8669], ["O", 0.5076, 0.7449, 0.8838], ["O", 0.4693, 0.5254, 0.5629], ["O", 0.2984, 0.9818, 0.9453], ["O", 0.1457, 0.1588, 0.9764], ["O", 0.8158, 0.9868, 0.954], ["O", 0.0941, 0.118, 0.6108], ["O", 0.5565, 0.1932, 0.7025], ["Al", 0.1503, 0.9342, 0.6995], ["Ta", 0.4796, 0.6351, 0.6051], ["O", 0.6412, 0.0799, 0.5684], ["O", 0.9687, 0.6516, 0.7689], ["O", 0.5558, 0.3011, 0.9391], ["Ta", 0.6325, 0.2428, 0.5651], ["O", 0.9705, 0.945, 0.57], ["O", 0.4498, 0.8694, 0.7351], ["Ta", 0.3958, 0.8719, 0.9113], ["O", 0.6518, 0.109, 0.9774], ["O", 0.8158, 0.4573, 0.7951], ["O", 0.8674, 0.1545, 0.631], ["Ta", 0.3875, 0.0678, 0.8143], ["O", 0.8414, 0.4772, 0.886], ["O", 0.9907, 0.3672, 0.9607], ["Ta", 0.9101, 0.8584, 0.5213]]}, "structure_after_r2scan": {"lattice_angstrom": [[11.229, 0.0, 0.0], [0.0, 11.229, 0.0], [0.0, 0.0, 31.925]], "sites_fractional": [["Ge", 0.0255, 0.0273, 0.4369], ["Ge", 0.2273, 0.2383, 0.436], ["Ge", 0.9778, 0.4744, 0.43], ["Ge", 0.2834, 0.7891, 0.4447], ["Ge", 0.497, 0.9948, 0.4334], ["Ge", 0.6997, 0.2129, 0.4513], ["Ge", 0.5204, 0.529, 0.4375], ["Ge", 0.7329, 0.7285, 0.4337], ["Ge", 0.3689, 0.1247, 0.394], ["Ge", 0.3697, 0.6323, 0.3975], ["Ge", 0.8596, 0.1246, 0.4016], ["Ge", 0.8655, 0.6161, 0.3902], ["Si", 0.1223, 0.3705, 0.3908], ["Si", 0.135, 0.8812, 0.3974], ["Si", 0.6232, 0.3705, 0.401], ["Si", 0.6286, 0.8751, 0.3929], ["Si", 0.2486, 0.9989, 0.3508], ["Si", 0.2488, 0.5019, 0.3525], ["Si", 0.7504, 1.0, 0.3522], ["Si", 0.7419, 0.4881, 0.3512], ["Ge", 0.9915, 0.2445, 0.3521], ["Ge", 0.004, 0.7521, 0.3536], ["Ge", 0.5006, 0.2531, 0.3532], ["Ge", 0.4995, 0.7505, 0.3515], ["Ge", 0.1264, 0.1236, 0.3078], ["Ge", 0.3736, 0.3764, 0.3078], ["Ge", 0.1264, 0.6236, 0.3078], ["Ge", 0.3736, 0.8764, 0.3078], ["Ge", 0.6264, 0.1236, 0.3078], ["Ge", 0.8736, 0.3764, 0.3078], ["Ge", 0.6264, 0.6236, 0.3078], ["Ge", 0.8736, 0.8764, 0.3078], ["Ge", 0.0014, 0.9986, 0.2628], ["Ge", 0.2486, 0.2514, 0.2628], ["Ge", 0.0014, 0.4986, 0.2628], ["Ge", 0.2486, 0.7514, 0.2628], ["Ge", 0.5014, 0.9986, 0.2628], ["Ge", 0.7486, 0.2514, 0.2628], ["Ge", 0.5014, 0.4986, 0.2628], ["Ge", 0.7486, 0.7514, 0.2628], ["Ge", 0.3736, 0.1236, 0.2189], ["Ge", 0.3736, 0.6236, 0.2189], ["Ge", 0.8736, 0.1236, 0.2189], ["Ge", 0.8736, 0.6236, 0.2189], ["Si", 0.1264, 0.3764, 0.2188], ["Si", 0.1264, 0.8764, 0.2188], ["Si", 0.6264, 0.3764, 0.2188], ["Si", 0.6264, 0.8764, 0.2188], ["Si", 0.2486, 0.9986, 0.1759], ["Si", 0.2486, 0.4986, 0.1759], ["Si", 0.7486, 0.9986, 0.1759], ["Si", 0.7486, 0.4986, 0.1759], ["Ge", 0.0014, 0.2514, 0.1759], ["Ge", 0.0014, 0.7514, 0.1759], ["Ge", 0.5014, 0.2514, 0.1759], ["Ge", 0.5014, 0.7514, 0.1759], ["Ge", 0.1264, 0.1236, 0.1319], ["Ge", 0.3736, 0.3764, 0.1319], ["Ge", 0.1264, 0.6236, 0.1319], ["Ge", 0.3736, 0.8764, 0.1319], ["Ge", 0.6264, 0.1236, 0.1319], ["Ge", 0.8736, 0.3764, 0.1319], ["Ge", 0.6264, 0.6236, 0.1319], ["Ge", 0.8736, 0.8764, 0.1319], ["Ge", 0.9996, 0.003, 0.0855], ["Ge", 0.2643, 0.241, 0.0844], ["Ge", 0.0072, 0.4883, 0.087], ["Ge", 0.2446, 0.7617, 0.0853], ["Ge", 0.5026, 0.9998, 0.0872], ["Ge", 0.7472, 0.2557, 0.086], ["Ge", 0.4957, 0.5005, 0.0875], ["Ge", 0.7574, 0.7433, 0.0885], ["Ge", 0.3604, 0.0849, 0.0369], ["Ge", 0.3728, 0.6332, 0.0442], ["Ge", 0.8776, 0.1337, 0.0408], ["Ge", 0.8642, 0.5992, 0.0446], ["Si", 0.1483, 0.38, 0.0425], ["Si", 0.1227, 0.8894, 0.0373], ["Si", 0.6133, 0.3739, 0.0429], ["Si", 0.6408, 0.8782, 0.0482], ["Si", 0.1629, 1.0, 0.9728], ["Si", 0.2335, 0.5371, 1.0], ["Si", 0.7416, 0.0103, 0.0032], ["Si", 0.7034, 0.5216, 0.0015], ["Ge", 0.0318, 0.2487, 0.0001], ["Ge", 0.0068, 0.7223, 0.0101], ["Ge", 0.4978, 0.2277, 0.0005], ["Ge", 0.5222, 0.7498, 0.0071], ["Ta", 0.3535, 0.9058, 0.618], ["Ta", 0.4649, 0.5894, 0.854], ["Al", 0.6283, 0.4196, 0.7848], ["O", 0.2971, 0.5431, 0.8623], ["O", 0.733, 0.2557, 0.506], ["O", 0.6573, 0.245, 0.776], ["O", 0.6928, 0.8224, 0.7779], ["O", 0.5875, 0.7413, 0.7071], ["O", 0.1011, 0.0334, 0.7272], ["O", 0.2479, 0.324, 0.7997], ["O", 0.7321, 0.4608, 0.9566], ["O", 0.7454, 0.5204, 0.5238], ["O", 0.0382, 0.2963, 0.8749], ["Ta", 0.378, 0.3747, 0.9291], ["Ta", 0.2403, 0.182, 0.6062], ["Al", 0.0429, 0.7448, 0.7758], ["Ta", 0.6771, 0.3652, 0.9098], ["O", 0.4991, 0.2857, 0.534], ["O", 0.6177, 0.6419, 0.4559], ["O", 0.5956, 0.5326, 0.8245], ["O", 0.5087, 0.4583, 0.8982], ["O", 0.4079, 0.6849, 0.8072], ["Ta", 0.5364, 0.5815, 0.6971], ["O", 0.469, 0.3785, 0.7795], ["Ta", 0.6254, 0.14, 0.8329], ["O", 0.2783, 0.8919, 0.7983], ["O", 0.8414, 0.1214, 0.7378], ["O", 0.7472, 0.8822, 0.5411], ["Ta", 0.0732, 0.3921, 0.6763], ["O", 0.2508, 0.7483, 0.8996], ["O", 0.0076, 0.7293, 0.5364], ["O", 0.9756, 0.9666, 0.4853], ["O", 0.4533, 0.4839, 0.4847], ["O", 0.0281, 0.7585, 0.883], ["Ta", 0.978, 0.4206, 0.9051], ["Ta", 0.9516, 0.0044, 0.6234], ["O", 0.5919, 0.0974, 0.4629], ["O", 0.121, 0.1389, 0.4579], ["O", 0.9934, 0.4862, 0.535], ["O", 0.288, 0.3118, 0.4799], ["O", 0.7679, 0.2352, 0.9253], ["Ta", 0.6797, 0.1748, 0.7229], ["O", 0.725, 0.2774, 0.6812], ["O", 0.4371, 0.4214, 0.6837], ["O", 0.1287, 0.6328, 0.9909], ["O", 0.6383, 0.0657, 0.8848], ["Ta", 0.0027, 0.1466, 0.75], ["O", 0.9563, 0.8691, 0.7918], ["O", 0.5121, 0.9366, 0.6282], ["O", 0.6243, 0.4973, 0.7348], ["O", 0.4125, 0.9455, 0.8692], ["Al", 0.4808, 0.2835, 0.6608], ["O", 0.0954, 0.5362, 0.9152], ["O", 0.9241, 0.4025, 0.6518], ["O", 0.3642, 0.6094, 0.7297], ["O", 0.1602, 0.6885, 0.8088], ["O", 0.8915, 0.387, 0.4651], ["O", 0.0539, 0.9573, 0.9404], ["O", 0.4797, 0.8262, 0.9607], ["O", 0.2193, 0.7304, 0.491], ["O", 0.0279, 0.288, 0.7223], ["O", 0.2325, 0.0924, 0.8467], ["Ta", 0.8104, 0.8725, 0.8188], ["O", 0.0452, 0.1798, 0.8045], ["O", 0.5263, 0.9891, 0.79], ["O", 0.3978, 0.8934, 0.4613], ["O", 0.1453, 0.7831, 0.7351], ["O", 0.6018, 0.5688, 0.6431], ["O", 0.2757, 0.2834, 0.5633], ["Ta", 0.3622, 0.2922, 0.75], ["Ta", 0.6581, 0.9063, 0.5905], ["O", 0.3036, 0.5078, 0.9556], ["O", 0.7851, 0.3194, 0.5802], ["O", 0.8351, 0.9099, 0.8775], ["Ta", 0.1759, 0.2443, 0.8425], ["O", 0.9172, 0.7455, 0.9621], ["O", 0.2456, 0.378, 0.7179], ["O", 0.3553, 0.2947, 0.9794], ["O", 0.8302, 0.7726, 0.4742], ["O", 0.6196, 0.6336, 0.9894], ["O", 0.3842, 0.6164, 0.653], ["Al", 0.8206, 0.2942, 0.6358], ["O", 0.6384, 0.0102, 0.7108], ["O", 0.2378, 0.5139, 0.5344], ["O", 0.1498, 0.3083, 0.6363], ["O", 0.2764, 0.303, 0.8908], ["O", 0.3618, 0.7613, 0.5896], ["O", 0.5988, 0.7462, 0.5874], ["O", 0.4629, 0.1637, 0.8362], ["Ta", 0.3628, 0.3977, 0.5239], ["O", 0.7806, 0.923, 0.6264], ["O", 0.0144, 0.525, 0.8458], ["Ta", 0.1119, 0.608, 0.5142], ["O", 0.6601, 0.2949, 0.8543], ["O", 0.1488, 0.5395, 0.675], ["Ta", 0.8646, 0.5597, 0.8188], ["Al", 0.7111, 0.0903, 0.931], ["O", 0.3566, 0.1964, 0.6467], ["Ta", 0.3068, 0.745, 0.7664], ["O", 0.7532, 0.0315, 0.8125], ["Al", 0.2997, 0.5154, 0.6893], ["Ta", 0.5768, 0.8826, 0.7417], ["O", 0.7985, 0.7043, 0.8383], ["Ta", 0.8474, 0.4064, 0.5243], ["O", 0.0065, 0.9008, 0.6649], ["Ta", 0.941, 0.8545, 0.9194], ["O", 0.3327, 0.1306, 0.766], ["O", 0.2589, 0.9038, 0.6657], ["O", 0.5751, 0.2748, 0.6169], ["O", 0.0743, 0.5687, 0.46], ["O", 0.3081, 0.0305, 0.5836], ["Ta", 0.153, 0.6353, 0.8689], ["O", 0.4891, 0.7171, 0.8879], ["O", 0.4483, 0.5025, 0.5702], ["O", 0.2799, 0.9591, 0.9466], ["O", 0.1333, 0.1413, 0.9775], ["O", 0.8011, 0.975, 0.9562], ["O", 0.0994, 0.0874, 0.6161], ["O", 0.5054, 0.2196, 0.7123], ["Al", 0.131, 0.9032, 0.6974], ["Ta", 0.4799, 0.6303, 0.6033], ["O", 0.6273, 0.0708, 0.5687], ["O", 0.9411, 0.628, 0.7729], ["O", 0.5408, 0.2885, 0.9427], ["Ta", 0.6299, 0.2341, 0.5629], ["O", 0.9554, 0.9452, 0.5693], ["O", 0.4094, 0.8476, 0.7369], ["Ta", 0.3781, 0.8486, 0.9137], ["O", 0.6379, 0.0978, 0.9815], ["O", 0.7871, 0.437, 0.7933], ["O", 0.8737, 0.1483, 0.6351], ["Ta", 0.3668, 0.0259, 0.8141], ["O", 0.8214, 0.4577, 0.8834], ["O", 0.9809, 0.3444, 0.9572], ["Ta", 0.9044, 0.8538, 0.5197]]}, "definitions": "The barrier for holes is the channel's valence edge less the insulator's, and that for electrons is the insulator's conduction edge less the channel's. By our own rule, the glass's valence edge passes over one filled level for every 20 anions, which in oxides usually puts it 0.2 to 0.7 eV under the highest, and with nitrogen can put it further. Its conduction edge passes over up to as many empty levels that are spread over fewer than ten atoms.", "run_times": ["r²SCAN and HSE06 on the channel's crystal in our DFT code (8 atoms): 227 s on 16 vCPUs (AMD EPYC).", "melt, quench and vibrations of the glass with PET-MAD, 6 runs (99 atoms): 953 to 1,958 s each on 4 vCPUs (AMD EPYC, Intel Xeon).", "r²SCAN relaxation of the glass in our DFT code, 6 runs (99 atoms): 158 to 726 s each on 16 vCPUs (AMD EPYC, Intel Xeon).", "levels of the glass in our DFT code, once with HSE06 and twice with dielectric-dependent PBE0, 6 runs (99 atoms): 234 to 569 s each on 16 vCPUs (AMD EPYC, Intel Xeon).", "melt and quench of the insulator on the channel with PET-MAD, 10 runs (223 atoms): 582 to 955 s each on 16 vCPUs (Intel Xeon).", "r²SCAN relaxation of the stack in our DFT code, 10 runs (223 atoms): 179 to 916 s each on 16 vCPUs (AMD EPYC, Intel Xeon)."]}